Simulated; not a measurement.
{"title": "CH₃* + H* → CH₄(g), at two neighbouring top atoms (Ga–CH₃ and Ga–H) on otherwise H-covered GaN(0001), with one Si atom in the nearest like top site that isn't bonded to the site", "sort": "recombinative desorption", "process": "epitaxy on GaN from the vapour, or its doping, pretreatment or contamination", "equation": "CH₃* + H* → CH₄(g)", "surface": "H-covered GaN(0001), with one Si atom in the nearest like top site that isn't bonded to the site: the face that ends in Ga. Three top atoms in four bear H, except at the reacting site. The site is two neighbouring top atoms (Ga and Ga), of which the first bears CH₃ and the second H. In the equation, * marks a group on the surface.", "series": [{"series": "recombinative desorption, as a guest atom changes (reaction: CH₃* + H* → CH₄(g); crystal: GaN; face: (0001); cover of the other sites: H; at two neighbouring top atoms (Ga–CH₃ and Ga–H), with one top atom in four uncovered)", "what_changes": "a guest atom", "here": "with one Si atom in the nearest like top site that isn't bonded to the site"}, {"series": "recombinative desorption, as the reaction changes (crystal: GaN; face: (0001); cover of the other sites: H; site: two neighbouring top atoms; a guest atom: with one Si atom in the nearest like top site that isn't bonded to the site)", "what_changes": "the reaction", "here": "CH₃* + H* → CH₄(g), at two neighbouring top atoms (Ga–CH₃ and Ga–H), with one top atom in four uncovered"}], "method": {"slab": "The slab has 8 atomic layers, and was built at the bulk's r²SCAN+rVV10 lattice constants. Its lowest two layers are held, as is the underside's ending of H on three dangling bonds in four and BF₃ on the fourth. The top's reconstruction and cover were chosen, and weren't tested against others. For this record DFT relaxed all but the 45 held atoms of the slab's 129 (Ga₄₇B₃SiCH₂₀N₄₈F₉), in a periodic cell of 11.01 by 11.01 Å at 120° (1.05 nm²) that is 27.5 Å high.", "dft": "Plane-wave PAW DFT in our DFT code, with a cutoff of 570 eV (around which the plane waves fade out), a 2×2 mesh of k-points shifted from Γ by 0.5 and 0.5 of a step, Gaussian smearing of 0.02 eV and a dipole correction. Each gas is one molecule in a box, at the same cutoff. Structures were converged on r²SCAN+rVV10's own forces, to 0.03 eV/Å unless a doubt says otherwise, by our optimiser, in which a learned potential only chooses the next point. Each energy is then a single point with a search for lower electronic states, magnetic ones included. The values in HSE06-D3(BJ), rev-vdW-DF2 and RPBE are such single points on r²SCAN+rVV10's structures, and not those methods' own minima or saddles. RPBE has no dispersion term, so can put a state that dispersion binds, as it does a large adsorbed molecule, far too high.", "search": "Paths were searched with the potential PET-MAD (PET-MAD-S 1.6, learned from r²SCAN without spin), with D3(BJ) added. From 1 choice of reacting atoms it relaxed 97 poses with the bonds half made, tried to climb from 3 of them to saddles, and drove the bonds from 10 other starts, and found 9 paths, repeats included. One of the lowest paths was then tried in DFT. Each saddle has a negative curvature in DFT, and was followed down on both sides. A lower path, or another reaction altogether, may exist.", "zero_point_terms": "They are harmonic, from the vibrations of 12 atoms at and around the reacting bonds, with all the others held. Each is for r²SCAN+rVV10's own states, and needn't suit a method whose value is between others.", "warnings": "The optimiser's points go through the program's interface for dynamics, which can warn of a trajectory's energy whenever the search jumps to an unrelated structure. A real change of electronic state at a given structure shows against its single point, and is then listed as a doubt."}, "known_errors": ["This sort of step missed our check against measurements. Against 6 measured barriers to the desorption of H₂ from Si, Ge and diamond, and of HCl and HBr from Ge, with zero-point terms added and the lowest of our mechanisms for each, r²SCAN+rVV10 was off by 0.33 eV on average (15% of their mean size), and too high in 4. On the same structures the error was 0.34 eV (15%) in HSE06-D3(BJ), 0.43 eV (19%) in rev-vdW-DF2, 0.49 eV (21%) in RPBE. Of 8 differences over 0.3 eV between those cases, r²SCAN+rVV10 had the right sign in 8, and was off by 0.63 eV (39%) on average. Most of the references rest on desorption peaks with an assumed prefactor, and are uncertain by about 15%. The largest misses, on diamond, are each for one mechanism. ", "In 94 random steps of this kind, a second search with two to four times the tries found a path more than 0.1 eV lower, or one with no barrier, in 6, where barriers averaged 1.0 eV. Six slower ones hadn't ended, and neither search can find a mechanism that wasn't among its routes.", "On our structures, mostly of non-metals, VASP's single points repeated 133 of r²SCAN+rVV10's barriers to 0.008 eV on average (1% of their mean size), and 159 reaction energies to 0.012 eV (1%). A finer k-mesh moved such values by under 0.01 eV on average (under 1%), and by 0.17 eV at most.", "Energies are electronic ones, extrapolated to no smearing, with no zero-point, thermal or entropy terms and no spin–orbit coupling. They hold for this slab and coverage, and the slab's size wasn't varied for this case."], "doubts": ["Some of these results are doubtful; see the notes after them."], "reacting_bonds": {"site_and_mechanism": "the two groups join and leave", "bonds_to_form": ["C126–H125"], "bonds_to_break": ["Ga6–C126", "Ga3–H125"]}, "outcome": "One saddle was found on the path.", "values": [{"quantity": "barrier", "definition": "The energy of the saddle less that of the surface before the step. The path itself starts 0.12 eV above the latter, and no barrier between those two was calculated.", "eV": {"r²SCAN+rVV10": 2.71, "HSE06-D3(BJ)": 2.81, "rev-vdW-DF2": 2.49, "RPBE": 2.52}, "agreement": "The slab's 3 methods with dispersion span 0.32 eV, or 12% of r²SCAN+rVV10's value.", "zero_point_term_to_add_eV": {"r²SCAN+rVV10": -0.09}}, {"quantity": "reverse barrier", "definition": "The energy of the saddle less that of the path's end.", "eV": {"r²SCAN+rVV10": 0.5, "HSE06-D3(BJ)": 0.55, "rev-vdW-DF2": 0.59, "RPBE": 0.7}, "agreement": "The slab's 3 methods with dispersion span 0.09 eV, or 18% of r²SCAN+rVV10's value.", "zero_point_term_to_add_eV": {"r²SCAN+rVV10": -0.12}}, {"quantity": "reaction energy", "definition": "The energy of the products apart less that of the surface before the step. It's negative where the step releases energy. The surface after is the lowest of 2 relaxed forms.", "eV": {"r²SCAN+rVV10": 1.96, "HSE06-D3(BJ)": 2.11, "rev-vdW-DF2": 1.77, "RPBE": 1.27}, "agreement": "The slab's 3 methods with dispersion agree on the sign, and span 0.34 eV, or 17% of r²SCAN+rVV10's value. RPBE, without dispersion, has the same sign as r²SCAN+rVV10.", "zero_point_term_to_add_eV": {"r²SCAN+rVV10": 0.02}}, {"quantity": "reaction energy before anything leaves", "definition": "The energy of the path's end less that of the surface before the step.", "eV": {"r²SCAN+rVV10": 2.21, "HSE06-D3(BJ)": 2.26, "rev-vdW-DF2": 1.89, "RPBE": 1.83}, "agreement": "The slab's 3 methods with dispersion agree on the sign, and span 0.37 eV, or 17% of r²SCAN+rVV10's value. RPBE, without dispersion, has the same sign as r²SCAN+rVV10.", "zero_point_term_to_add_eV": {"r²SCAN+rVV10": 0.04}}, {"quantity": "desorption energy of what leaves", "definition": "The energy of the products apart less that of the path's end. It includes the surface's relaxation afterwards, and no barrier to it was searched for.", "eV": {"r²SCAN+rVV10": -0.25, "HSE06-D3(BJ)": -0.15, "rev-vdW-DF2": -0.13, "RPBE": -0.55}, "agreement": "The slab's 3 methods with dispersion agree on the sign, and span 0.12 eV, or 48% of r²SCAN+rVV10's value. RPBE, without dispersion, has the same sign as r²SCAN+rVV10.", "zero_point_term_to_add_eV": {"r²SCAN+rVV10": -0.02}}], "rate_constants": {"about": "log₁₀ of rates in s⁻¹ over one saddle at one site, by harmonic transition-state theory. Each takes its method's energies, and r²SCAN+rVV10's quantum vibrations of the atoms that the zero-point terms cover, with those under 50 cm⁻¹ raised to that. The spread is that of the methods with dispersion. It isn't the whole error, since tunnelling, other paths, anharmonic motion and the other atoms' entropy are left out. None is given where a barrier is too low for the theory, or from a molecule that the method binds by under 3kT. They haven't been checked against measurements, and aren't rates of growth or etching.", "tables": [{"of": "From the surface before the step over the saddle.", "rates": [{"celsius": 700, "log10_per_second": {"r²SCAN+rVV10": -0.5, "HSE06-D3(BJ)": -1.0, "rev-vdW-DF2": 0.7, "RPBE": 0.5}, "spread_in_decades": 1.7}, {"celsius": 900, "log10_per_second": {"r²SCAN+rVV10": 1.9, "HSE06-D3(BJ)": 1.5, "rev-vdW-DF2": 2.9, "RPBE": 2.7}, "spread_in_decades": 1.4}, {"celsius": 1100, "log10_per_second": {"r²SCAN+rVV10": 3.6, "HSE06-D3(BJ)": 3.2, "rev-vdW-DF2": 4.4, "RPBE": 4.2}, "spread_in_decades": 1.2}]}]}, "states": {"about": "All of these are r²SCAN+rVV10's, unless a key names another method. An atom's number is its place in the cell, and a bonded neighbour is any atom within about 1.3 times the sum of the covalent radii, which at a saddle can be a mere contact. Energies count from the surface before the step, with any arriving gas far away. An imaginary wavenumber is from DFT's curvature along a direction that the optimiser's model gave, so its size is a lower limit. Stiff vibrations are the harmonic ones above 1300 cm⁻¹, of the atoms around the reacting bonds alone. Atoms' moments are Hirshfeld's. A slab's gap and edges are those of the whole thin slab at its k-points, surface states and underside included, so they aren't the material's own. Those points omit Γ, so they can overstate even the slab's gap, and serve only to compare states. Where a molecule has no bound empty level, its LUMO is a state of its box. The dipole is the whole cell's, and is positive where its positive end is on top.", "in_order": [{"state": "the surface before the step", "is": "a minimum", "energy_eV": 0.0, "lengths_Å": {"C126–H125": 3.35, "Ga6–C126": 1.96, "Ga3–H125": 1.55}, "stiff_vibrations_per_cm": [1440, 1448, 1983, 3030, 3106, 3130], "bonded_neighbours_Å": {"Ga3": "H125 1.55, N13 1.96, N17 1.97, N15 2.01", "Ga6": "C126 1.96, N17 1.98, N20 2.00, N16 2.04", "H125": "Ga3 1.55", "C126": "H129 1.09, H128 1.09, H127 1.09, Ga6 1.96"}, "bader_charges_e": {"Ga3": 1.49, "Ga6": 1.53, "H125": -0.38, "C126": -0.42}, "moments_muB": {"cell": 1.0, "Ga1": 0.55}, "gap_eV": {"r²SCAN+rVV10": 1.28, "HSE06-D3(BJ)": 1.82}, "band_edges_from_the_vacuum_eV": {"r²SCAN+rVV10": {"highest_filled": -5.15, "lowest_empty": -3.87}, "HSE06-D3(BJ)": {"highest_filled": -5.35, "lowest_empty": -3.53}}, "dipole_e_Å": 0.71}, {"state": "the path's start", "is": "a minimum", "energy_eV": 0.12, "lengths_Å": {"C126–H125": 3.18, "Ga6–C126": 1.96, "Ga3–H125": 1.55}}, {"state": "the saddle", "is": "a saddle", "energy_eV": 2.71, "lengths_Å": {"C126–H125": 1.34, "Ga6–C126": 2.19, "Ga3–H125": 1.96}, "angles_deg": {"Ga6–C126–H125": 71, "Ga3–H125–C126": 169}, "imaginary_wavenumber_per_cm": 1048, "stiff_vibrations_per_cm": [1430, 1449, 1471, 2835, 3061, 3138], "bonded_neighbours_Å": {"Ga3": "H125 1.96, N17 2.08, N13 2.10, N15 2.11", "Ga6": "N17 1.90, N20 1.92, N16 2.02, C126 2.19", "H125": "C126 1.34, Ga3 1.96", "C126": "H128 1.09, H127 1.09, H129 1.11, H125 1.34, Ga6 2.19"}, "bader_charges_e": {"Ga3": 0.85, "Ga6": 1.62, "H125": 0.09, "C126": -0.43}, "moments_muB": {"cell": 1.0, "Ga10": 0.55}, "gap_eV": {"r²SCAN+rVV10": 1.2, "HSE06-D3(BJ)": 1.73}, "dipole_e_Å": 0.86}, {"state": "the path's end", "is": "a minimum", "energy_eV": 2.21, "lengths_Å": {"C126–H125": 1.1, "Ga6–C126": 2.78, "Ga3–H125": 2.71}, "stiff_vibrations_per_cm": [1314, 1360, 1535, 1541, 2923, 3046, 3105, 3161], "bonded_neighbours_Å": {"Ga3": "N13 2.17, N15 2.18, N17 2.18", "Ga6": "N17 1.86, N20 1.88, N16 1.96", "H125": "C126 1.10", "C126": "H128 1.09, H127 1.09, H129 1.10, H125 1.10"}, "bader_charges_e": {"Ga3": 0.66, "Ga6": 1.62, "H125": 0.0, "C126": -0.07}, "moments_muB": {"cell": 1.0, "Ga10": 0.55}, "gap_eV": {"r²SCAN+rVV10": 1.1, "HSE06-D3(BJ)": 1.62}, "dipole_e_Å": 0.82}, {"state": "the surface after the step", "is": "a minimum", "bonded_neighbours_Å": {"Ga3": "N13 1.88, N15 1.88, N17 1.88", "Ga6": "N17 1.99, N20 2.00, N16 2.03"}, "bader_charges_e": {"Ga3": 1.59, "Ga6": 1.11}, "moments_muB": {"cell": 1.0, "Ga5": 0.56, "Ga6": 0.5, "Ga1": -0.48}, "gap_eV": {"r²SCAN+rVV10": 1.31, "HSE06-D3(BJ)": 1.79}, "band_edges_from_the_vacuum_eV": {"r²SCAN+rVV10": {"highest_filled": -5.3, "lowest_empty": -3.99}, "HSE06-D3(BJ)": {"highest_filled": -5.49, "lowest_empty": -3.7}}, "dipole_e_Å": 0.68}, {"state": "the leaving gas", "is": "a molecule of CH₄", "lengths_Å": {"C126–H125": 1.09}, "bonded_neighbours_Å": {"H125": "C126 1.09", "C126": "H128 1.09, H129 1.09, H127 1.09, H125 1.09"}, "bader_charges_e": {"H125": 0.0, "C126": 0.02}, "homo_lumo_gap_eV": {"r²SCAN+rVV10": 9.74, "HSE06-D3(BJ)": 10.18}}]}, "structures": {"about": "Positions in Å of the reacting groups and the atoms that hold them, with the vacuum along +z. The slab is periodic in its plane, so two bonded atoms may be printed a cell apart. The minima and saddles are r²SCAN+rVV10's.", "the path's start": "Ga3 0.94 1.62 16.52; Ga6 3.67 3.21 16.55; N13 1.85 0.02 15.77; N15 -0.90 1.57 15.75; N16 4.74 1.59 15.74; N17 1.86 3.18 15.78; N20 4.59 4.75 15.78; H125 0.86 1.57 18.07; C126 3.71 2.91 18.49; H127 2.93 3.49 18.97; H128 3.54 1.86 18.73; H129 4.68 3.20 18.91", "the saddle": "Ga3 1.00 1.63 16.77; Ga6 3.63 3.19 16.36; N13 1.84 0.00 15.75; N15 -0.87 1.56 15.80; N16 4.72 1.59 15.77; N17 1.84 3.22 15.71; N20 4.60 4.75 15.79; H125 2.45 2.29 17.93; C126 3.51 2.85 18.51; H127 2.88 3.40 19.21; H128 3.91 1.94 18.97; H129 4.40 3.52 18.41", "the path's end": "Ga3 0.93 1.59 16.92; Ga6 3.67 3.21 16.15; N13 1.83 -0.01 15.77; N15 -0.92 1.55 15.77; N16 4.72 1.60 15.79; N17 1.85 3.21 15.78; N20 4.63 4.78 15.77; H125 2.95 2.67 18.37; C126 3.81 3.08 18.92; H127 3.39 3.75 19.67; H128 4.34 2.26 19.39; H129 4.52 3.67 18.34"}, "notes_on_the_results": {"doubts": ["The products apart lie below the path's end, so the surface or the molecule has rearranged, and the desorption energy is no plain binding energy.", "The program warned of the electronic state or energy of the surface after the step (changed order)."]}, "run_times": ["relaxations with the learned potential PET-MAD and D3(BJ) (129 atoms): 52 s on 8 vCPUs (AMD EPYC).", "search for the step's paths with the learned potential PET-MAD and D3(BJ) (129 atoms): 2,006 s on 16 vCPUs (AMD EPYC).", "r²SCAN+rVV10 relaxation in our DFT code, with the learned potential PET-MAD choosing the steps, 4 runs (124 to 129 atoms): 954 to 3,152 s each on 16 vCPUs (AMD EPYC, Intel Xeon).", "r²SCAN+rVV10 single point in our DFT code, with a search for lower electronic states, 7 runs (124 to 129 atoms): 332 to 891 s each on 16 vCPUs (Intel Xeon).", "r²SCAN+rVV10 search for saddles and their ends in our DFT code, with the learned potential PET-MAD choosing the steps (129 atoms): 2,639 s on 16 vCPUs (AMD EPYC).", "r²SCAN+rVV10 relaxation of a molecule in our DFT code, with the learned potential PET-MAD choosing the steps (5 atoms): 36 s on 8 vCPUs (Intel Xeon).", "r²SCAN+rVV10 single point of a molecule in our DFT code, with a search for lower electronic states (5 atoms): 30 s on 8 vCPUs (Intel Xeon).", "rev-vdW-DF2 single point of a molecule in our DFT code, with a search for lower electronic states (5 atoms): 28 s on 8 vCPUs (Intel Xeon).", "RPBE single point of a molecule in our DFT code, with a search for lower electronic states (5 atoms): 11 s on 8 vCPUs (Intel Xeon).", "HSE06-D3(BJ) single point of a molecule in our DFT code, with a search for lower electronic states (5 atoms): 22 s on 8 vCPUs (Intel Xeon).", "rev-vdW-DF2 single point in our DFT code, with a search for lower electronic states (129 atoms): 173 s on 16 vCPUs (AMD EPYC).", "RPBE single point in our DFT code, with a search for lower electronic states (129 atoms): 499 s on 16 vCPUs (Intel Xeon).", "HSE06-D3(BJ) single point in our DFT code, with a search for lower electronic states (129 atoms): 427 s on 32 vCPUs (AMD EPYC).", "rev-vdW-DF2 single points on 3 structures in our DFT code, with a search for lower electronic states (129 atoms): 738 s on 16 vCPUs (AMD EPYC).", "RPBE single points on 3 structures in our DFT code, with a search for lower electronic states (129 atoms): 1,437 s on 16 vCPUs (Intel Xeon).", "HSE06-D3(BJ) single points on 3 structures in our DFT code, with a search for lower electronic states (129 atoms): 3,399 s on 32 vCPUs (Intel Xeon).", "r²SCAN+rVV10 force constants by finite differences in our DFT code, 4 runs (124 to 129 atoms): 2,337 to 8,474 s each on 16 vCPUs (Intel Xeon, Intel Xeon 6975P-C).", "r²SCAN+rVV10 force constants by finite differences in our DFT code (5 atoms): 117 s on 8 vCPUs (Intel Xeon)."]}